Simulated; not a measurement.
{"formula": "HfTi2Ni3PdAs4", "space_group": "Pm", "property": "Bader charges", "method": {"name": "r²SCAN, with Bader's analysis of the density", "program": "our DFT code", "known_error": "In our tests on over 100 crystals, our DFT code's and VASP's mean charges of an element differed by 0.01 e in the median, and by about 0.3 e at most, in perchlorates, where our DFT code's match a calculation with all the electrons."}, "notes": ["Sites are numbered by element in the order of the structure's list, and are given only where an element's atoms differ by 0.05 e or more.", "A Bader charge is not an oxidation state: in a salt it's usually smaller, and in an alloy it also counts how the atoms share the space.", "Our own script averages the atoms' charges, and gives any maximum of the density on a bond between two like atoms of a non-metal or metalloid to those atoms.", "Electrons between the atoms, as in an electride, count as an atom's unless the density has a maximum there.", "The values leave out spin–orbit coupling."], "values": {"mean_charges_e": {"Hf": 1.65, "Ti": 1.45, "Ni": -0.2, "Pd": -0.42, "As": -0.89}, "charges_of_unlike_sites_e": {"Ti1": 1.42, "Ti2": 1.48, "Ni1": -0.15, "Ni2": -0.22, "Ni3": -0.22, "As1": -0.86, "As2": -0.65, "As3": -0.95, "As4": -1.09}, "mean_basin_volumes_Å3": {"Hf": 13.1, "Ti": 10.4, "Ni": 12.6, "Pd": 18.4, "As": 20.1}}, "structure": {"cell": {"a": 6.35, "b": 3.72, "c": 7.229, "beta": 90.71}, "sites": [["Hf", "1a", 0, 0, 0], ["Ti", "1a", 0.4905, 0, 0.1279], ["Ti", "1b", 0.9292, 0.5, 0.6198], ["Ni", "1a", 0.0878, 0, 0.3714], ["Ni", "1b", 0.3027, 0.5, 0.875], ["Ni", "1b", 0.8438, 0.5, 0.2546], ["Pd", "1a", 0.5992, 0, 0.737], ["As", "1a", 0.2108, 0, 0.6772], ["As", "1a", 0.7079, 0, 0.4161], ["As", "1b", 0.2258, 0.5, 0.2107], ["As", "1b", 0.6977, 0.5, 0.9482]], "relaxed_in": "r²SCAN", "starting_structure": "a calculated one from the Open Quantum Materials Database"}, "ground_state": {"method": "r²SCAN", "program": "our DFT code", "energy_above_hull_meV_per_atom": 24, "magnetic_order": "none"}, "run_times": {"this_property": ["Our DFT code, r²SCAN single point with Bader charges (11 atoms, 512 k-points): 38 s on 16 vCPUs (AMD EPYC)."]}}